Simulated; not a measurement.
{"series": "Sn on Hf's site in different crystals", "what_changes": "the host, in order of its band gap", "about": "These values are gathered from the members' own records, and the series may have further members that aren't given here. A pair of members is compared in the methods that have both. The methods disagree on it if two put it in opposite orders, each by more than any stated margin, and it's otherwise too close to tell if one is within that margin. Signs are counted likewise. A percentage is null where the mean size is within the margin. Agreement between methods doesn't show that they're right.", "quantities": [{"quantity": "the acceptor level, at which it turns negative, in eV above the valence-band top", "methods_and_checks": ["Each member is one guest atom in a supercell at one k-point, corrected for the cell's size, and usually by a larger cell in r²SCAN, which in narrow gaps has four. With VASP its structures were searched for in PBEsol and relaxed in r²SCAN, with rVV10 where that is named. The hybrids HSE06 and DD-RSH-CAM, in our DFT code, start mainly from those and from each other's, and r²SCAN's levels are set against HSE06's band edges, so the three aren't independent. Spin–orbit coupling is left out. Where an element has several sites, members may be on different ones. A value that isn't settled is left out, and the members' own records have further doubts. On 104 measured levels r²SCAN was 14% of the gap off on average, which passed our mark. It missed on 3d metals on a site and in Ge. On 105 measured levels HSE06 was 13% of the gap off on average, which passed our mark. It missed on 3d metals on a site, on interstitials and in Ge. On 98 measured levels DD-RSH-CAM was 16% of the gap off on average, which passed our mark. It missed on 3d metals on a site, on interstitials, in Ge, on single acceptors, on interstitial hydrogen and on 3d metals. The tests of the method as it's run here weren't blind: the calculation, and our rules for which values count, were refined after results on those cases had been seen, though nothing was fitted to them. In earlier blind tests against measurement, all three passed our mark on hydrogen and missed it on single donors, and r²SCAN passed it on 3d metals and missed it on single acceptors. A level in the gap is never negative, so the tally of signs says nothing here."], "members": [{"member": "HfS2 (P-3m1)", "r²SCAN+rVV10": 1.51, "HSE06": 1.59, "DD-RSH-CAM": 1.73}, {"member": "HfO2 (P2_1/c)", "note": "It is (0/−2) in each method.", "r²SCAN": 4.41, "HSE06": 4.54, "DD-RSH-CAM": 5.3}, {"member": "HfO2 (Pca2_1)", "note": "It is (0/−2) in each method.", "r²SCAN": 4.39, "HSE06": 4.54, "DD-RSH-CAM": 5.25}, {"member": "HfO2 (P4_2/nmc)", "note": "It is (0/−2) in each method.", "r²SCAN": 4.31, "HSE06": 4.45, "DD-RSH-CAM": 5.13}, {"member": "HfSiO4 (I4_1/amd)", "note": "It is (0/−2) in r²SCAN and DD-RSH-CAM. It isn't settled in HSE06.", "r²SCAN": 5.09, "DD-RSH-CAM": 6.18}], "agreement": {"margin": 0.05, "all methods": {"on_each_member's_sign": {"agree": 5, "disagree": 0}, "on_each_pair's_order": {"agree": 8, "disagree": 0, "too_close_to_tell": 1}}, "HSE06 against DD-RSH-CAM": {"on_each_member's_sign": {"agree": 4, "disagree": 0}, "on_each_pair's_order": {"agree": 5, "disagree": 0, "too_close_to_tell": 1}, "mean_difference": -0.572, "mean_absolute_difference_as_percent_of_the_mean_size": 13.2, "mean_absolute_difference_in_changes_between_members_as_percent_of_their_mean_size": 17.5}, "r²SCAN against DD-RSH-CAM": {"on_each_member's_sign": {"agree": 4, "disagree": 0}, "on_each_pair's_order": {"agree": 5, "disagree": 0, "too_close_to_tell": 1}, "mean_difference": -0.915, "mean_absolute_difference_as_percent_of_the_mean_size": 16.7, "mean_absolute_difference_in_changes_between_members_as_percent_of_their_mean_size": 26.2}}}, {"quantity": "formation energy from the elements at 0 K, with the Fermi level in mid-gap, in eV", "methods_and_checks": ["The guest comes from its element at 0 K, and any atom that it replaces returns to its own, so no compound limits their chemical potentials. The Fermi level is in the middle of HSE06's gap, and each method has its own lowest charge there. The elements have r²SCAN's structures and magnetic orders in each method, but for weak moments and moves worth under 0.05 eV, and any change that r²SCAN found in a larger supercell is added in each. Unless it's noted otherwise, the r²SCAN and rev-vdW-DF2 values are VASP's, shifted by our DFT code's difference from it on single points in r²SCAN. The HSE06 value comes from the same code and supercells as its levels, with no dispersion forces. The rev-vdW-DF2 value comes from single points in VASP on r²SCAN's structures and spins, at each charge within 0.5 eV of the lowest in r²SCAN. HSE06's and rev-vdW-DF2's formation energies haven't been checked against measurements."], "members": [{"member": "HfS2 (P-3m1)", "note": "HSE06's value rests on elemental Hf, and a hybrid is poorly suited to a metal with partly filled d bands.", "r²SCAN+rVV10": 4.36, "HSE06": 4.49, "rev-vdW-DF2": 4.07}, {"member": "HfO2 (P2_1/c)", "note": "HSE06's value rests on elemental Hf, and a hybrid is poorly suited to a metal with partly filled d bands. The shift of VASP's values is 0.28 eV downwards.", "r²SCAN": 6.34, "HSE06": 6.43, "rev-vdW-DF2": 6.1}, {"member": "HfO2 (Pca2_1)", "note": "HSE06's value rests on elemental Hf, and a hybrid is poorly suited to a metal with partly filled d bands. The shift of VASP's values is 0.26 eV downwards.", "r²SCAN": 6.26, "HSE06": 6.34, "rev-vdW-DF2": 6.03}, {"member": "HfO2 (P4_2/nmc)", "note": "HSE06's value rests on elemental Hf, and a hybrid is poorly suited to a metal with partly filled d bands. The shift of VASP's values is 0.28 eV downwards.", "r²SCAN": 6.19, "HSE06": 6.27, "rev-vdW-DF2": 5.94}, {"member": "HfSiO4 (I4_1/amd)", "note": "The shift of VASP's values is 0.25 eV downwards.", "r²SCAN": 6.86, "rev-vdW-DF2": 6.64}], "agreement": {"margin": 0.1, "all methods": {"on_each_member's_sign": {"agree": 5, "disagree": 0}, "on_each_pair's_order": {"agree": 7, "disagree": 0, "too_close_to_tell": 2}}, "HSE06 against rev-vdW-DF2": {"on_each_member's_sign": {"agree": 4, "disagree": 0}, "on_each_pair's_order": {"agree": 4, "disagree": 0, "too_close_to_tell": 2}, "mean_difference": 0.347, "mean_absolute_difference_as_percent_of_the_mean_size": 6.3, "mean_absolute_difference_in_changes_between_members_as_percent_of_their_mean_size": 5.3}, "r²SCAN against rev-vdW-DF2": {"on_each_member's_sign": {"agree": 4, "disagree": 0}, "on_each_pair's_order": {"agree": 4, "disagree": 0, "too_close_to_tell": 2}, "mean_difference": 0.235, "mean_absolute_difference_as_percent_of_the_mean_size": 3.8, "mean_absolute_difference_in_changes_between_members_as_percent_of_their_mean_size": 4.6}}}]}